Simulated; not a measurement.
{"formula": "KSrPuO4", "space_group": "Cm", "property": "relaxed structure and formation energy", "method": {"name": "r²SCAN", "program": "dft", "known_error": "On compounds of Pa to Cm in our tests, with or without rVV10, it missed over 50 measured formation enthalpies by 0.07 to 0.08 eV per atom and 147 volumes by 2.2% on average."}, "notes": ["A learned potential took the relaxation's first steps, and DFT finished it. No distortion of lower symmetry was looked for, except any that an order of spins or orbitals brings, so the crystal may be unstable against one.", "The values with spin–orbit coupling rest on a further run, with no atom moved and the spins started along c. All the others leave it out. With Pa to Cm we haven't tested the coupling's effect on the formation energy against measurement, and it can differ much between functionals and between programs.", "The hull is built from a list of measured and predicted phases of these elements, in the same method. Most of those were relaxed by a learned potential and then loosely by DFT, which in a few left the potential's cell as it was.", "In our tests the cohesive energies of Th to Cm missed by up to 1 eV per atom.", "The density takes Pu's mass number as 244.", "A label such as K1 counts that element's sites, in the structure's order.", "The formation energy is relative to bcc K, fcc Sr (ferromagnetic in r²SCAN, unlike the real metal; the moments lower that metal by about 8 meV per Sr atom), distorted δ-Pu (not its usual form, antiferromagnetic in r²SCAN, unlike the real metal) and O₂ molecules.", "Our list of phases has no other structure of this formula, so none was compared.", "A partly filled 5f shell has several states in r²SCAN, and a calculation can end in one that is up to 0.1 eV per atom above the lowest, with another gap and another ranking of the magnetic orders. An order of the 5f electrons can distort a crystal far more here than it really does: in our tests it strained a cubic one by 3.5%.", "The moments on plutonium are the spins alone, without the orbital moment, which opposes the spin and is usually as large or larger. The real moments on plutonium, and their order, may be quite different, or they may vanish.", "Plutonium has no stable isotope, so this crystal is radioactive.", "With spin–orbit coupling a gap in r²SCAN is usually too narrow, so it needn't be nearer the real one than the gap without.", "r²SCAN can choose the wrong magnetic order, or give one to a crystal that really has none."], "structure": {"cell": {"a": 13.284, "b": 4.4, "c": 8.619, "beta": 108.92}, "sites": [["K", "2a", 0, 0, 0], ["K", "2a", 0.0021, 0, 0.5047], ["Sr", "2a", 0.2936, 0, 0.6463], ["Sr", "2a", 0.2972, 0, 0.1526], ["Pu", "2a", 0.6481, 0, 0.326], ["Pu", "2a", 0.6488, 0, 0.8308], ["O", "2a", 0.1644, 0, 0.3425], ["O", "2a", 0.1668, 0, 0.8318], ["O", "2a", 0.4879, 0, 0.7151], ["O", "2a", 0.4938, 0, 0.2868], ["O", "2a", 0.6225, 0, 0.0617], ["O", "2a", 0.697, 0, 0.6069], ["O", "2a", 0.8008, 0, 0.3515], ["O", "2a", 0.805, 0, 0.9692]], "relaxed_in": "r²SCAN", "before_relaxation": {"source": "a calculated one from the Alexandria database", "space_group": "I4mm", "cell": {"a": 4.359, "c": 12.782}, "sites": [["K", "2a", 0, 0, 0], ["Sr", "2a", 0, 0, 0.29], ["Pu", "2a", 0, 0, 0.644], ["O", "2a", 0, 0, 0.4847], ["O", "2a", 0, 0, 0.8023], ["O", "4b", 0, 0.5, 0.1595]]}}, "values": {"formation_energy_eV_per_atom": -2.847, "energy_above_hull_meV_per_atom": 40, "cohesive_energy_eV_per_atom": 5.31, "band_gap_eV": 0.87, "gap_is_direct": false, "least_direct_gap_eV": 1.12, "density_g_per_cm3": 6.06, "volume_Å3_per_atom": 17.02, "magnetic_order": "ferrimagnetic", "kind_of_order_is_decided_in_this_method": true, "net_moment_μB_per_formula_unit": 0.0, "formation_energy_with_spin_orbit_eV_per_atom": -2.895, "band_gap_with_spin_orbit_eV": 0.74, "dimensions_of_bonding": 3, "is_polar": true, "nearest_neighbours_Å": {"Pu–O": 1.97, "Sr–O": 2.45, "K–O": 2.52}, "neighbours": {"K1": "9 O (3 at 2.52 to 2.69 and 6 at 3.02 to 3.33 Å)", "K2": "7 O at 2.57 to 2.96 Å [2 more O at 3.29 Å]", "Sr1": "5 O at 2.45 to 2.67 Å [2 more O at 3.39 Å]", "Sr2": "9 O at 2.49 to 3.11 Å", "Pu1 and Pu2": "6 O at 1.97 to 2.29 Å [PuO₆ octahedron, uneven bonds, angles 84 to 97°]", "O1 and O2": "2 Pu at 2.21 Å (168 to 169° apart), 2 Sr at 2.62 to 2.77 Å and 2 K at 2.93 to 3.05 Å", "O3 and O4": "1 Pu at 1.97 to 2.04 Å, 1 Sr at 2.45 to 2.49 Å and 4 K (2 at 2.87 to 2.90 and 2 at 3.26 to 3.33 Å)", "O5": "2 Pu at 2.13 and 2.19 Å (163° apart), 2 K at 2.69 Å and 2 Sr at 3.11 Å", "O6": "2 Pu at 2.22 and 2.29 Å and 2 Sr at 2.51 Å", "O7 and O8": "1 Pu at 1.97 to 2.03 Å, 1 K at 2.52 to 2.57 Å and 2 Sr at 2.73 to 2.78 Å"}, "shortest_distances_of_other_pairs_Å": {"Sr–Pu": 3.57, "K–Pu": 3.57, "K–Sr": 3.66}, "lowest_mixture_of_other_formulas": [{"formula": "Sr2Pu2O7", "space_group": "P-1", "share_of_atoms": 0.449, "formation_energy_eV_per_atom": -3.243, "structure_is_by_analogy": true}, {"formula": "K3Sr2PuO6", "space_group": "C2/m", "share_of_atoms": 0.367, "formation_energy_eV_per_atom": -2.594, "structure_is_from": "Alexandria"}, {"formula": "K5PuO6", "space_group": "C2/m", "share_of_atoms": 0.122, "formation_energy_eV_per_atom": -2.114, "structure_is_from": "Alexandria"}, {"formula": "PuO2", "space_group": "Fm-3m", "share_of_atoms": 0.061, "formation_energy_eV_per_atom": -3.581, "structure_is_from": "the Materials Project"}], "energy_above_that_mixture_meV_per_atom": 40}, "notes_on_the_results": {"notes": ["The crystal's relaxation began in space group I4mm with 7 atoms in the primitive cell, and didn't keep that symmetry.", "Through its 5 O, Sr1 shares edges with 4 Pu, and corners with 4 Sr (Sr–O–Sr 105 to 122°) and 1 Pu. Through its 9 O, Sr2 shares faces with 2 Sr and 4 Pu, and corners with 2 Sr and 1 Pu. Through its 6 O, each Pu shares faces with 2 Sr, edges with 2 Sr, and corners with 1 Sr and 4 Pu (Pu–O–Pu 149 to 169°). That count leaves out K.", "Its opposed Pu moments are equal, as in an antiferromagnet, and it counts as ferrimagnetic only because no symmetry relates their sites.", "The band gap runs from the top of the valence bands at Γ in the spin of the positive moments to the bottom of the conduction bands at the zone-boundary point k = (0.5, 0.5, 0) in the other. The least direct gap within one spin lies at Γ. r²SCAN puts the filled 5f levels of plutonium too high and the empty ones too low, so the real gap may be much wider than r²SCAN's, as it was by 1.5 to 2 eV in our tests of three dioxides. Here k is in the reciprocal axes of the conventional cell."]}, "run_times": {"relaxation_and_ground_state": ["The learned potential PET-OMat, first guess at the structure, which DFT may not use (7 atoms): 9 s on 4 vCPUs (AMD EPYC).", "r²SCAN single point, 14 runs: from 22 s (7 atoms, 72 k-points, spin-polarised) to 1.9 min (14 atoms, 128 k-points, spin-polarised, light settings) on 4 vCPUs (Intel Xeon), summing to 12 min.", "r²SCAN single point, 12 runs (14 atoms, spin-polarised): from 15 s (128 k-points, light settings) to 1.7 min (144 k-points) on 16 vCPUs, summing to 9.7 min.", "r²SCAN relaxation, 7 runs (spin-polarised): from 79 s (7 atoms, 147 k-points, 9 steps) to 9.6 min (14 atoms, 100 k-points, 20 steps) on 16 vCPUs (Intel Xeon), summing to 24 min.", "r²SCAN relaxation, with its SCF unconverged (14 atoms, 90 k-points, spin-polarised): 3.5 min on 16 vCPUs (Intel Xeon).", "r²SCAN relaxation, unconverged (14 atoms, 90 k-points, spin-polarised, 30 steps): 43 min on 16 vCPUs (Intel Xeon).", "r²SCAN single point with band energies, 3 runs (14 atoms, spin-polarised): from 57 s (60 k-points, bands at 15 k-points) to 2.3 min (144 k-points, bands at 43 k-points) on 16 vCPUs (Intel Xeon), summing to 5.5 min.", "r²SCAN+SOC single point with band energies, 2 runs (14 atoms, 60 k-points): 1.9 min (bands at 15 k-points) and 6.7 min (with a search for the band edges over many further k-points) on 16 vCPUs (AMD EPYC).", "Together these used 26 vCPU-hours."]}}